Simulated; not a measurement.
{"material": "amorphous SiO₂/largely crystalline HfO₂ with an oxide layer of 75% Be and 25% Ta", "family": "dipole layers between amorphous silica and largely crystalline hafnia", "design": {"dopant": "Be", "codopant": "Ta", "share": 25}, "added_cations_1e14_per_cm2": {"Be": 5.44, "Ta": 1.81}, "method": "Learned potentials made this structure. NEP89 quenched the two films, and PET-MAD relaxed them, and then, with every mass set to 25 u, melted the middle of the stack at 5000 K, held it at 3200 K for 4.5 ps, cooled it to 1400 K in 9 ps and then to 100 K, and relaxed it. r²SCAN at 500 eV (PAW, Γ point, dipole correction) then relaxed it for up to 12 steps, towards 0.12 eV/Å. Atoms tagged 0 stayed where the potentials put them, and those tagged 2 moved as one body. The undoped stacks' and crystalline oxides' values were calculated beforehand in the DFT code, with the same PAW files. A threshold shift is the vacuum step of a blank, which is the same stack with a layer of HfO₂, less this stack's.", "check_against_measurements": "This method missed its check: for six elements, differences between mean shifts were 0.32 V off, where 0.25 was allowed and predicting no change gives 0.44. That supports a large change's direction, and not its size. The other quantities are unchecked. No measured shift was compared for Be.", "limits": "There is no silicon channel, gate metal or fixed charge, and the layer was put at the interface by hand. The potentials have no explicit long-range electrostatics. PET-MAD's energies favour large dipoles more than r²SCAN's do, so it probably exaggerates differences between layers. The slab's free faces can set its gap. The melt's height is fixed by an assumed volume for each oxide, which the added thickness mostly repeats.", "note": "This is one small glass. Its step scatters from glass to glass by 0.6 to 1.2 V, depending on the layer, so only the mean of many is a prediction. A state's shares are as the DFT code divides it among the atoms, and another division would give other shares.", "zero_of_the_shifts": "The blank only adds HfO₂ to HfO₂, which should shift nothing, yet its vacuum step lies 0.26 ± 0.05 V from that of the stack with no layer, for an unknown cause. So the zero of these shifts is unsure by about that much, and those from the blank were mostly more negative than the measured ones.", "threshold_shift_of_all_cells_V": {"mean": 0.172, "standard_error": 0.075, "cells": 128, "mean_from_the_stack_with_no_layer": 0.437}, "r2SCAN": {"vacuum_step_hafnia_less_silica_eV": -2.908, "slab_gap_eV": 3.326, "highest_filled_state_shares": {"O": 0.95, "Si": 0.04, "Hf": 0.0, "Be": 0.02, "Ta": 0.0}, "lowest_empty_state_shares": {"O": 0.39, "Si": 0.0, "Hf": 0.33, "Be": 0.0, "Ta": 0.27}, "threshold_shift_V": 1.364, "largest_force_left_eV_per_angstrom": 0.064, "dopants": {"Be": {"effective_coordination_number": 3.36, "oxygen_bond_angstrom": 1.589, "share_of_its_oxygens_on_Si": 0.53, "share_of_its_oxygens_on_Hf": 0.53}, "Ta": {"effective_coordination_number": 4.19, "oxygen_bond_angstrom": 1.893, "share_of_its_oxygens_on_Si": 0.22, "share_of_its_oxygens_on_Hf": 0.67}}, "Si_O_Si_bridges": 40, "oxygens_on_one_Si": 16, "O_O_bonds": 0}, "structure_from_the_learned_potentials": {"cell_angstrom": [10.5, 10.5, 28.0], "elements": "O Si Si Si O O O Si O O O O O O O Si O O Si Si O O Si O O Si O O Si O Si O Si O Si O O O Si O O O O O Si Si O O O Si O O O O Si O O Si O O O O O Si O Si O Si Si Si O O O O O Hf O Hf O O Hf Hf Hf Hf Hf O O O Hf O O O O Hf O Hf O O O O O O O O O O O O O Hf O Hf Hf O Hf Hf O O O O Hf Hf O O O Hf O O Hf O Hf Hf Hf O O O Hf O O O O Hf O O O O Be Ta O O Be Ta Be O O O Be O Be Be O O O", "tags": "1110101001101010110001001000111010000111111011110110101010000101001110101111211111112121212222212212122212221221222111112111222111222211221221211111111111111111111", "positions_angstrom": [[2.821, 9.283, 10.886], [6.685, 9.208, 10.537], [2.496, 7.724, 11.249], [6.634, 8.382, 7.454], [5.436, 2.042, 12.819], [3.826, 2.789, 8.769], [6.693, 0.174, 11.233], [9.465, 2.589, 8.222], [0.504, 2.255, 7.758], [3.495, 3.505, 14.197], [1.881, 7.086, 9.896], [0.215, 10.23, 7.715], [7.901, 8.398, 11.163], [9.564, 5.928, 6.034], [5.44, 8.416, 11.142], [0.152, 10.073, 6.08], [0.302, 5.017, 9.616], [6.444, 2.482, 10.308], [8.408, 1.641, 5.785], [4.251, 2.934, 7.229], [5.741, 6.997, 7.456], [3.612, 0.746, 14.255], [5.97, 5.375, 7.377], [7.142, 5.053, 6.313], [6.005, 6.874, 13.355], [5.689, 0.572, 6.047], [8.088, 7.968, 6.911], [10.138, 7.206, 8.345], [0.239, 3.723, 10.588], [1.5, 7.668, 12.555], [6.166, 4.108, 10.312], [8.391, 1.663, 7.42], [3.421, 2.975, 10.328], [6.766, 9.087, 8.896], [2.854, 0.858, 6.093], [1.548, 0.157, 5.42], [4.211, 0.313, 5.377], [1.278, 0.69, 9.918], [0.349, 6.606, 9.642], [5.316, 2.271, 15.466], [4.547, 4.085, 10.782], [10.063, 1.256, 13.885], [1.86, 3.359, 10.66], [4.683, 4.481, 6.93], [2.354, 0.321, 11.088], [6.958, 9.738, 15.836], [6.814, 8.457, 16.945], [9.698, 2.624, 9.835], [3.076, 2.492, 6.168], [6.616, 1.708, 11.727], [10.042, 7.203, 10.862], [6.43, 4.784, 8.812], [1.62, 0.436, 12.512], [9.149, 4.119, 7.825], [4.863, 7.707, 12.48], [2.651, 0.53, 7.703], [3.726, 6.785, 11.751], [9.586, 7.378, 6.811], [9.504, 0.503, 5.386], [8.792, 3.213, 5.386], [6.974, 1.133, 5.196], [3.53, 1.451, 10.971], [6.045, 9.573, 6.541], [4.425, 2.086, 14.081], [5.433, 1.809, 7.084], [8.686, 4.574, 6.331], [9.951, 3.999, 11.947], [0.259, 0.004, 13.243], [9.297, 8.188, 11.854], [1.196, 0.878, 8.337], [7.962, 2.266, 12.514], [10.424, 8.464, 5.914], [10.459, 6.013, 17.515], [4.856, 5.363, 18.864], [1.544, 2.764, 19.126], [8.62, 6.89, 17.331], [10.215, 1.387, 20.989], [3.077, 4.321, 18.772], [5.082, 8.05, 19.142], [2.839, 5.932, 17.36], [5.063, 1.606, 17.425], [10.174, 4.337, 18.741], [10.258, 9.434, 18.622], [6.816, 9.516, 18.76], [6.715, 5.166, 22.377], [3.58, 8.508, 17.06], [4.966, 9.118, 22.742], [4.854, 2.84, 19.012], [4.966, 7.75, 21.271], [8.39, 5.378, 18.774], [3.21, 3.915, 20.791], [6.714, 6.633, 20.983], [10.218, 3.915, 20.794], [10.214, 5.164, 22.38], [3.212, 1.386, 20.986], [8.611, 1.747, 17.284], [4.962, 3.868, 22.742], [1.467, 9.114, 22.743], [8.556, 0.13, 18.748], [10.214, 6.634, 20.987], [5.064, 0.096, 18.871], [1.466, 3.868, 22.754], [1.464, 1.057, 22.804], [8.464, 1.061, 22.803], [2.751, 3.419, 16.863], [8.461, 6.312, 22.801], [6.722, 3.913, 20.794], [4.966, 1.059, 22.796], [8.122, 2.16, 15.326], [4.965, 2.5, 21.27], [6.722, 9.163, 20.788], [1.419, 1.658, 17.454], [1.464, 7.749, 21.268], [1.463, 6.311, 22.801], [8.465, 7.751, 21.269], [0.554, 7.425, 14.153], [1.566, 5.735, 14.846], [9.942, 8.46, 16.873], [10.278, 3.008, 17.207], [1.432, 7.989, 18.999], [10.214, 10.411, 22.374], [3.251, 9.574, 18.636], [1.433, 0.093, 18.815], [6.745, 4.252, 14.573], [3.216, 6.635, 20.987], [6.717, 10.414, 22.373], [10.217, 9.164, 20.787], [8.457, 8.075, 19.093], [6.661, 4.35, 18.704], [1.431, 5.314, 19.302], [1.464, 2.502, 21.278], [8.466, 2.504, 21.276], [3.214, 10.411, 22.373], [8.47, 3.869, 22.752], [10.315, 0.462, 16.886], [6.558, 5.918, 17.056], [3.213, 5.163, 22.378], [6.718, 1.385, 20.983], [5.744, 9.8, 14.882], [4.966, 6.311, 22.804], [8.468, 9.118, 22.744], [4.699, 6.924, 17.479], [3.214, 9.163, 20.786], [3.244, 0.794, 17.232], [6.768, 0.44, 17.04], [8.331, 6.505, 15.368], [1.341, 6.535, 18.247], [6.59, 5.982, 14.916], [9.923, 9.661, 12.131], [7.259, 4.632, 11.36], [8.424, 3.753, 11.904], [3.006, 4.811, 15.48], [8.704, 1.872, 13.902], [0.481, 9.431, 14.568], [8.425, 9.849, 15.294], [8.476, 2.847, 19.104], [9.885, 9.72, 15.797], [4.033, 8.674, 13.428], [4.366, 9.905, 14.213], [6.791, 2.954, 15.487], [6.786, 3.062, 17.196], [4.572, 5.919, 15.488], [9.354, 7.39, 13.271]]}, "structure_after_r2SCAN": {"cell_angstrom": [10.5, 10.5, 28.0], "elements": "O Si Si Si O O O Si O O O O O O O Si O O Si Si O O Si O O Si O O Si O Si O Si O Si O O O Si O O O O O Si Si O O O Si O O O O Si O O Si O O O O O Si O Si O Si Si Si O O O O O Hf O Hf O O Hf Hf Hf Hf Hf O O O Hf O O O O Hf O Hf O O O O O O O O O O O O O Hf O Hf Hf O Hf Hf O O O O Hf Hf O O O Hf O O Hf O Hf Hf Hf O O O Hf O O O O Hf O O O O Be Ta O O Be Ta Be O O O Be O Be Be O O O", "tags": "1110101001101010110001001000111010000111111011110110101010000101001110101111211111112121212222212212122212221221222111112111222111222211221221211111111111111111111", "positions_angstrom": [[3.069, 9.288, 10.563], [6.934, 9.235, 10.519], [2.78, 7.728, 10.908], [6.634, 8.382, 7.454], [5.721, 1.809, 12.641], [3.826, 2.789, 8.769], [7.322, 0.224, 11.009], [9.465, 2.589, 8.222], [0.504, 2.255, 7.758], [3.764, 3.362, 13.918], [2.072, 7.057, 9.623], [0.215, 10.23, 7.715], [8.052, 8.203, 11.032], [9.564, 5.928, 6.034], [5.678, 8.873, 11.453], [0.152, 10.073, 6.08], [0.523, 4.96, 9.455], [6.612, 2.504, 10.206], [8.408, 1.641, 5.785], [4.251, 2.934, 7.229], [5.741, 6.997, 7.456], [3.823, 0.625, 14.109], [5.97, 5.375, 7.377], [7.142, 5.053, 6.313], [6.22, 6.848, 13.188], [5.689, 0.572, 6.047], [8.088, 7.968, 6.911], [10.138, 7.206, 8.345], [0.352, 3.748, 10.524], [1.822, 7.623, 12.24], [6.244, 4.107, 10.295], [8.391, 1.663, 7.42], [3.498, 2.964, 10.33], [6.766, 9.087, 8.896], [2.854, 0.858, 6.093], [1.548, 0.157, 5.42], [4.211, 0.313, 5.377], [1.334, 0.701, 9.916], [0.523, 6.551, 9.498], [5.565, 2.168, 15.239], [4.649, 4.03, 10.816], [10.329, 1.209, 13.64], [1.947, 3.334, 10.714], [4.683, 4.481, 6.93], [2.527, 0.27, 10.936], [7.202, 9.659, 15.549], [7.052, 8.371, 16.648], [9.747, 2.661, 9.839], [3.076, 2.492, 6.168], [6.944, 1.685, 11.56], [10.289, 7.089, 10.79], [6.43, 4.784, 8.812], [1.878, 0.188, 12.394], [9.149, 4.119, 7.825], [5.05, 7.759, 12.437], [2.651, 0.53, 7.703], [4.112, 6.92, 11.382], [9.586, 7.378, 6.811], [9.504, 0.503, 5.386], [8.792, 3.213, 5.386], [6.974, 1.133, 5.196], [3.657, 1.434, 10.927], [6.045, 9.573, 6.541], [4.679, 1.926, 13.86], [5.433, 1.809, 7.084], [8.686, 4.574, 6.331], [10.076, 4.159, 11.858], [0.459, -0.106, 13.055], [9.479, 8.079, 11.717], [1.196, 0.878, 8.337], [8.214, 2.342, 12.375], [10.424, 8.464, 5.914], [10.727, 5.923, 17.255], [5.096, 5.303, 18.614], [1.799, 2.692, 18.862], [8.887, 6.793, 17.06], [10.47, 1.331, 20.718], [3.326, 4.257, 18.501], [5.323, 7.981, 18.872], [3.072, 5.861, 17.097], [5.335, 1.529, 17.196], [10.441, 4.256, 18.467], [10.514, 9.359, 18.36], [7.072, 9.417, 18.475], [6.97, 5.11, 22.106], [3.841, 8.455, 16.796], [5.221, 9.062, 22.471], [5.116, 2.784, 18.768], [5.222, 7.694, 21.001], [8.653, 5.291, 18.506], [3.466, 3.86, 20.521], [6.97, 6.578, 20.712], [10.473, 3.86, 20.524], [10.47, 5.109, 22.109], [3.468, 1.331, 20.715], [8.876, 1.658, 17.032], [5.217, 3.813, 22.471], [1.723, 9.059, 22.472], [8.798, 0.047, 18.492], [10.469, 6.579, 20.716], [5.342, 0.032, 18.633], [1.722, 3.812, 22.483], [1.719, 1.002, 22.533], [8.72, 1.005, 22.532], [3.002, 3.328, 16.601], [8.716, 6.257, 22.53], [6.977, 3.858, 20.523], [5.221, 1.003, 22.525], [8.382, 2.091, 15.101], [5.22, 2.444, 21.0], [6.977, 9.107, 20.518], [1.678, 1.564, 17.202], [1.719, 7.694, 20.998], [1.719, 6.256, 22.53], [8.721, 7.696, 20.998], [0.943, 7.354, 13.859], [1.852, 5.608, 14.54], [10.178, 8.37, 16.636], [10.54, 2.912, 16.949], [1.678, 7.906, 18.739], [10.47, 10.356, 22.104], [3.524, 9.519, 18.371], [1.685, 0.021, 18.572], [6.968, 4.135, 14.314], [3.472, 6.58, 20.716], [6.972, 10.359, 22.102], [10.472, 9.108, 20.517], [8.696, 7.992, 18.834], [6.907, 4.297, 18.435], [1.69, 5.242, 19.056], [1.719, 2.447, 21.007], [8.722, 2.448, 21.005], [3.469, 10.355, 22.102], [8.725, 3.814, 22.482], [10.569, 0.364, 16.643], [6.799, 5.845, 16.816], [3.469, 5.108, 22.107], [6.974, 1.33, 20.713], [6.002, 9.751, 14.576], [5.222, 6.256, 22.533], [8.723, 9.062, 22.474], [4.923, 6.837, 17.209], [3.469, 9.107, 20.516], [3.512, 0.724, 17.018], [7.015, 0.344, 16.773], [8.589, 6.328, 15.141], [1.603, 6.448, 17.985], [6.839, 5.863, 14.679], [10.063, 9.576, 11.968], [7.336, 4.666, 11.328], [8.564, 3.854, 11.808], [3.271, 4.672, 15.184], [8.994, 1.872, 13.68], [0.724, 9.338, 14.367], [8.679, 9.775, 15.042], [8.739, 2.771, 18.843], [10.126, 9.6, 15.556], [4.097, 8.418, 13.543], [4.526, 9.759, 14.122], [7.034, 2.859, 15.245], [7.031, 2.984, 16.955], [4.831, 5.766, 15.265], [9.668, 7.327, 13.156]]}, "run_times": ["melt and quench of 2 cells with the learned potential PET-MAD, 64 runs (163 atoms): 3,108 to 7,064 s each on 4 vCPUs (AMD EPYC).", "r²SCAN relaxation, 128 runs (163 atoms): 104 to 1,560 s each on 16 vCPUs (AMD EPYC, Intel Xeon).", "HSE06 single point, 4 runs (163 atoms): 369 to 661 s each on 16 vCPUs (AMD EPYC, Intel Xeon)."]}